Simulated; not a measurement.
{"material": "amorphous ZrO₂", "defect": "interstitial Ag", "method": "These results are calculated by density functional theory, in the hybrid HSE06 unless a key names another functional. The film is modelled by 6 periodic cells, with no surface, which were chosen from 12 for a low energy and a wide gap. First the learned potential PET-MAD-S 1.6 quenched them from the melt at about 70 K/ps, with springs to keep hot anions from pairing. r²SCAN then aged each by keeping whichever of over 100 local disturbances lowered it, and r²SCAN+rVV10 relaxed it to zero stress. Plain r²SCAN then relaxed its atoms once more. Each site is a random hollow of a cell. The film only relaxes about the defect, and isn't melted or annealed with it, so an impurity that was there during growth may be bonded otherwise. The search can move the defect by a bond or more, and to another place at each charge. Our plane-wave PAW DFT code relaxed each charge at fixed volume and spin, first in r²SCAN (500 eV) from distorted starts and from the neighbouring charges' structures, and then in HSE06 (450 eV) from the best of those, at Γ. Spin–orbit coupling and zero-point motion are left out. Charged cells have Kumagai and Oba's correction, and vertical levels that of Gake et al., both in our own code, with the film's dielectric constants from perturbation theory in r²SCAN, at Γ in one to three of its cells.", "known_error": "In our tests, mostly on vacancies, H and main-group guests in oxides and nitrides, a site's thermodynamic level in HSE06 moved by 0.05 eV in VASP at the same structures (root mean square), by 0.2 in a cell four times as large, and by 0.2 with 60% more starts, which moved a mean of six sites by 0.1. Most hardly moved, and a few by 1 eV or more. Those starts moved HSE06's vertical levels by 0.4 eV, and formation energies in both HSE06 and r²SCAN by 0.2, apart from two sites in Si₃N₄. Where we compared them, HSE06's gaps of such cells lay from about 1.5 eV under measured ones (SiO₂ and AlN) to about 1 over (Nb₂O₅), so whether a level near an edge is in a real film's gap isn't settled.", "check_against_measurements": "In HSE06, eleven vertical levels in amorphous oxides were 0.9 eV from measured absorption, photoemission and detrapping energies (root mean square), which misses our bar of 0.6, though an absorption also has the attraction that these leave out. The error in a change was 1.2 eV, against 2.1 for predicting none. HSE06's thermodynamic levels in two silicate glasses failed against redox potentials in melts: under 80% of pairs were in order, and changes were worse than predicting none. A melt compensates each charge and these cells don't, and the errors follow the defect's charge, by about 1 eV for each unit.", "definitions": "A level is the Fermi level at which two relaxed charges are equal in energy, whatever barrier lies between them. A vertical level keeps the atoms of its first charge, and has no attraction between electron and hole. Each method's edges are its own highest filled and lowest empty levels of the same cell with nothing added. They can be tail states, and they and the film's own traps can lie on the miscoordinated atoms that a fast quench leaves. U is the level at which a charge gains an electron less that at which it loses one. It is given only at sites where every carrier is on or beside the defect, and the spin on the Ag changes in both steps with no bond between anions made or broken, so its mean needn't be the difference of the mean levels. A carrier counts as spread if under about half of it lies in a sphere of 15 atoms' volume. So small a cell can't hold a shallow, hydrogen-like state. A state with no unpaired electron is spin-restricted. Each method has its own state of each charge, which is the lowest that it found, except that one with a spread carrier has to be 0.7 eV lower to count, and one with a carrier trapped elsewhere 0.5 eV. Charges that weren't tried can be lower, as the film itself can trap further carriers. A bond is any contact within 0.45 Å of the covalent radii's sum that no third atom bridges at over 80°. Formation energies have the Fermi level at the method's own valence edge, and exchange atoms with fcc Ag. They leave out what the glass itself gained, where undoing the defect shows a gain. If the Ag held all the change, its formal valence would be the charge. An atom's spin or share is that in its Voronoi cell.", "charges_tried": ["+3", "+2", "+1", "0", "−1"], "site": "2 of 6", "place_angstrom": [6.27, 2.04, 1.74], "the_host_cells_atoms_by_number_of_bonds_in_r2scan": {"O": {"2": 3, "3": 43, "4": 26}, "Zr": {"5": 1, "6": 15, "7": 16, "8": 4}}, "structure_before_relaxing_made_from_the_r2scan_host": {"lattice_angstrom": [[10.861, 0.151, -0.11], [0.15, 10.76, 0.045], [-0.113, 0.045, 11.464]], "positions_angstrom": {"O1": [0.73, 4.31, 7.29], "O2": [6.19, 6.11, 2.67], "O3": [8.78, 1.59, 7.95], "O4": [4.35, 8.71, 2.46], "O5": [4.2, 3.57, 3.59], "O6": [9.13, 3.8, 9.23], "O7": [7.6, 9.47, 9.8], "O8": [1.07, 7.69, 3.89], "O9": [5.86, 8.81, 6.15], "O10": [7.68, 1.45, 10.52], "O11": [7.83, 4.8, 4.19], "O12": [6.76, 4.52, 10.33], "O13": [4.13, 9.44, 11.27], "O14": [4.54, 1.29, 11.32], "O15": [1.92, 7.58, 10.97], "O16": [0.41, 2.26, 9.18], "O17": [2.06, 2.89, 0.31], "O18": [6.11, 3.83, 1.19], "O19": [1.89, 5.22, 5.14], "O20": [6.24, 3.5, 5.52], "O21": [0.19, 0.56, 0.43], "O22": [4.6, 7.07, 7.99], "O23": [7.41, 7.14, 4.8], "O24": [0.77, 10.2, 3.79], "O25": [3.66, 10.44, 4.67], "O26": [0.07, 10.2, 6.84], "O27": [3.08, 10.4, 7.68], "O28": [3.69, 4.33, 6.91], "O29": [3.76, 1.9, 5.94], "O30": [10.2, -0.07, 9.42], "O31": [2.92, 2.02, 8.66], "O32": [1.68, 2.32, 4.25], "O33": [6.6, 6.89, 9.81], "O34": [0.8, 1.76, 6.66], "O35": [5.22, 6.02, 5.3], "O36": [10.17, 5.62, 4.28], "O37": [10.24, 1.79, 2.98], "O38": [8.07, 9.63, 7.39], "O39": [2.84, 6.3, 2.16], "O40": [9.06, 10.29, 1.9], "O41": [8.75, 6.04, 10.92], "O42": [6.71, 9.46, 3.83], "O43": [2.85, 5.44, 9.22], "O44": [2.15, 10.86, 10.16], "O45": [7.63, 2.49, 3.04], "O46": [9.8, 7.99, 6.16], "O47": [0.65, 5.04, 10.47], "O48": [8.58, 4.92, 1.79], "O49": [0.96, 8.74, 9.03], "O50": [7.55, 6.92, 7.42], "O51": [1.6, 6.89, 7.17], "O52": [6.26, 4.65, 7.89], "O53": [5.37, 1.07, 2.92], "O54": [9.03, 4.99, 6.86], "O55": [10.57, 6.73, 1.85], "O56": [10.1, 6.87, 8.51], "O57": [10.09, 3.06, 0.39], "O58": [6.09, 0.96, 6.67], "O59": [9.24, 8.35, 3.64], "O60": [0.41, 4.04, 2.4], "O61": [6.71, 10.44, 1.16], "O62": [7.72, 7.58, 1.28], "O63": [10.16, 8.82, 0.2], "O64": [8.83, 10.87, 4.72], "O65": [4.8, 6.33, 11.43], "O66": [9.67, 2.81, 5.3], "O67": [4.3, 3.73, 10.22], "O68": [3.55, 7.81, 4.91], "O69": [1.77, 8.99, 1.58], "O70": [2.76, 0.76, 2.15], "O71": [5.67, 1.89, 8.96], "O72": [5.43, 10.08, 8.53], "Zr73": [6.92, 5.76, 0.53], "Zr74": [5.48, 7.71, 4.08], "Zr75": [2.1, 3.29, 6.04], "Zr76": [3.45, 6.35, 6.39], "Zr77": [9.7, 1.86, 10.3], "Zr78": [2.2, 3.52, 9.95], "Zr79": [5.98, 2.73, 10.94], "Zr80": [10.01, 8.99, 7.95], "Zr81": [4.66, 10.47, 6.44], "Zr82": [8.51, 6.56, 3.11], "Zr83": [-0.11, 6.03, 6.3], "Zr84": [7.44, 0.43, 2.96], "Zr85": [0.94, 1.93, 1.68], "Zr86": [8.24, 5.58, 8.99], "Zr87": [4.92, 5.52, 9.45], "Zr88": [8.14, 9.26, 0.3], "Zr89": [8.09, 9.03, 5.37], "Zr90": [9.41, 3.56, 3.41], "Zr91": [4.7, 10.61, 1.38], "Zr92": [6.38, 8.25, 8.31], "Zr93": [7.22, 0.53, 8.55], "Zr94": [1.25, 6.65, 9.27], "Zr95": [5.25, 2.88, 7.09], "Zr96": [7.05, 5.39, 6.02], "Zr97": [2.51, 9.1, 3.61], "Zr98": [10.63, 8.91, 2.32], "Zr99": [10.33, 5.08, 0.46], "Zr100": [10.6, 0.93, 4.9], "Zr101": [3.9, 0.38, 9.58], "Zr102": [9.94, 3.18, 7.4], "Zr103": [0.9, 9.53, 11.03], "Zr104": [3.56, 7.54, 0.77], "Zr105": [1.12, 0.43, 8.23], "Zr106": [6.09, 3.96, 3.24], "Zr107": [1.28, 5.77, 3.23], "Zr108": [3.61, 1.68, 3.81], "Ag109": [6.27, 2.04, 1.74]}}, "gap_in_hse06_ev": 5.35, "gap_in_r2scan_ev": 4.2, "levels": [{"charges": "+3/+2", "above_valence_edge_in_hse06_ev": 1.05, "below_conduction_edge_in_hse06_ev": 4.3, "above_valence_edge_in_r2scan_ev": 0.5}, {"charges": "+2/+1", "above_valence_edge_in_hse06_ev": 1.18, "below_conduction_edge_in_hse06_ev": 4.17, "above_valence_edge_in_r2scan_ev": 0.65}, {"charges": "+1/0", "above_valence_edge_in_hse06_ev": 4.53, "below_conduction_edge_in_hse06_ev": 0.82, "above_valence_edge_in_r2scan_ev": 3.69, "notes_on_hse06": ["Here a carrier lies mainly on the film's atoms beyond the defect's first neighbours at charge 0, in a trap that the film has anyway or that the defect made."]}, {"charges": "0/−1", "above_valence_edge_in_hse06_ev": 4.69, "below_conduction_edge_in_hse06_ev": 0.66, "above_valence_edge_in_r2scan_ev": 3.88, "notes_on_hse06": ["Here a carrier lies mainly on the film's atoms beyond the defect's first neighbours at charge 0 and −1, in a trap that the film has anyway or that the defect made."]}], "vertical_levels": [{"from_charge": "+3", "to_charge": "+2", "above_valence_edge_in_hse06_ev": 2.4, "below_conduction_edge_in_hse06_ev": 2.95}, {"from_charge": "+2", "to_charge": "+3", "above_valence_edge_in_hse06_ev": -0.16, "below_conduction_edge_in_hse06_ev": 5.5, "notes_on_hse06": ["Here it lies within the valence band."]}, {"from_charge": "+2", "to_charge": "+1", "above_valence_edge_in_hse06_ev": 2.77, "below_conduction_edge_in_hse06_ev": 2.58}, {"from_charge": "+1", "to_charge": "+2", "above_valence_edge_in_hse06_ev": -0.08, "below_conduction_edge_in_hse06_ev": 5.43, "notes_on_hse06": ["Here it lies within the valence band."]}], "u_by_charge_in_hse06_ev": {"+2": 0.13}, "states_in_hse06": [{"charge": "+3", "unpaired_electrons": 0, "carriers": "on or beside the defect", "lowest_of_the_charges_tried_at_fermi_levels": "below 1.05 eV", "formation_energy_in_r2scan_ev": -2.98, "correction_included_in_hse06_ev": 1.54, "bonds_of_the_added_Ag": "O at 1.97, O at 1.99, O at 2.02, O at 2.03 Å", "other_minima": [{"uncorrected_energy_over_this_in_hse06_ev": 0.34, "unpaired_electrons": 2, "carriers": "some trapped elsewhere in the film"}], "unpaired_electrons_tried_in_either_method": [0, 2], "starts": {"HSE06": 2, "r²SCAN": 19}, "largest_force_ev_per_angstrom": 0.031, "relaxed_positions_of_atoms_that_moved_over_0.15_angstrom": {"O5": [4.2, 3.56, 3.09], "O7": [7.95, 9.33, 9.62], "O10": [7.77, 1.31, 10.52], "O14": [4.7, 1.27, 11.28], "O17": [2.22, 3.09, 0.51], "O20": [6.09, 3.56, 5.41], "O26": [-0.09, 10.19, 6.9], "O31": [3.15, 2.18, 8.75], "O32": [1.82, 2.5, 4.11], "O38": [7.99, 9.69, 7.27], "O39": [2.77, 6.17, 2.03], "O57": [10.24, 3.05, 0.36], "O67": [4.23, 3.75, 10.58], "O71": [5.84, 2.06, 8.93], "Zr79": [6.21, 2.61, 10.82], "Zr80": [9.82, 8.95, 8.14], "Zr106": [6.26, 3.95, 3.29], "Ag109": [4.07, 3.68, 1.07]}}, {"charge": "+2", "unpaired_electrons": 1, "carriers": "on or beside the defect", "lowest_of_the_charges_tried_at_fermi_levels": "above 1.05 eV and below 1.18 eV", "formation_energy_in_r2scan_ev": -2.49, "correction_included_in_hse06_ev": 0.86, "bonds_of_the_added_Ag": "O at 2.15, O at 2.17, O at 2.18, O at 2.19 Å", "atoms_with_most_spin": [{"atom": "Ag109", "spin": 0.46}, {"atom": "O67", "spin": 0.17, "from_the_added_atom_angstrom": 2.2, "bonds": "Zr at 2.15, Zr at 2.18, Ag at 2.18, Zr at 2.20 Å"}, {"atom": "O18", "spin": 0.15, "from_the_added_atom_angstrom": 2.2, "bonds": "Zr at 2.10, Zr at 2.15, Ag at 2.17, Zr at 2.25 Å"}, {"atom": "O5", "spin": 0.11, "from_the_added_atom_angstrom": 2.2, "bonds": "Zr at 2.03, Zr at 2.05, Ag at 2.19 Å"}], "other_minima": [{"uncorrected_energy_over_this_in_hse06_ev": 0.08, "unpaired_electrons": 1}], "unpaired_electrons_tried_in_either_method": [1], "starts": {"HSE06": 2, "r²SCAN": 17}, "largest_force_ev_per_angstrom": 0.01, "relaxed_positions_of_atoms_that_moved_over_0.15_angstrom": {"O5": [4.27, 3.57, 3.28], "O7": [7.9, 9.36, 9.65], "O26": [-0.08, 10.21, 6.91], "O31": [3.05, 2.12, 8.72], "O32": [1.82, 2.5, 4.14], "O39": [2.78, 6.14, 2.01], "O67": [4.25, 3.77, 10.47], "O71": [5.76, 2.02, 8.94], "Zr79": [6.11, 2.66, 10.86], "Zr80": [9.84, 8.97, 8.12], "Zr106": [6.26, 3.94, 3.27], "Ag109": [3.94, 3.84, 1.14]}}, {"charge": "+1", "unpaired_electrons": 0, "carriers": "on or beside the defect", "lowest_of_the_charges_tried_at_fermi_levels": "above 1.18 eV and below 4.53 eV", "formation_energy_in_r2scan_ev": -1.84, "correction_included_in_hse06_ev": 0.35, "bonds_of_the_added_Ag": "O at 2.24, O at 2.33, O at 2.33 Å", "unpaired_electrons_tried_in_either_method": [0, 2], "starts": {"HSE06": 1, "r²SCAN": 15}, "largest_force_ev_per_angstrom": 0.022, "relaxed_positions_of_atoms_that_moved_over_0.15_angstrom": {"O32": [1.8, 2.48, 4.21], "Ag109": [3.55, 4.17, 1.41]}}, {"charge": "0", "unpaired_electrons": 1, "carriers": "some trapped elsewhere in the film", "lowest_of_the_charges_tried_at_fermi_levels": "above 4.53 eV and below 4.69 eV", "formation_energy_in_r2scan_ev": 1.86, "bonds_of_the_added_Ag": "O at 2.24, O at 2.31, O at 2.33 Å", "atoms_with_most_spin": [{"atom": "Zr101", "spin": 0.3, "from_the_added_atom_angstrom": 5.0, "bonds": "O at 2.04, O at 2.08, O at 2.08, O at 2.15, O at 2.21, O at 2.31 Å"}, {"atom": "Zr81", "spin": 0.27, "from_the_added_atom_angstrom": 6.7, "bonds": "O at 2.02, O at 2.06, O at 2.08, O at 2.13, O at 2.28, O at 2.32 Å"}], "other_minima": [{"uncorrected_energy_over_this_in_hse06_ev": 0.4, "unpaired_electrons": 1}], "unpaired_electrons_tried_in_either_method": [1], "starts": {"HSE06": 2, "r²SCAN": 19}, "largest_force_ev_per_angstrom": 0.02, "relaxed_positions_of_atoms_that_moved_over_0.15_angstrom": {"O5": [4.35, 3.54, 3.47], "O7": [7.93, 9.35, 9.66], "O13": [4.13, 9.28, 11.41], "O26": [-0.11, 10.19, 6.92], "O31": [2.87, 2.25, 8.44], "O32": [1.84, 2.52, 4.26], "Zr80": [9.81, 8.97, 8.15], "Zr101": [3.89, 0.64, 9.29], "Zr106": [6.27, 3.93, 3.23], "Ag109": [3.57, 4.13, 1.38]}}, {"charge": "−1", "unpaired_electrons": 0, "carriers": "some trapped elsewhere in the film", "lowest_of_the_charges_tried_at_fermi_levels": "above 4.69 eV", "formation_energy_in_r2scan_ev": 5.74, "correction_included_in_hse06_ev": -0.13, "bonds_of_the_added_Ag": "O at 2.24, O at 2.30, O at 2.34 Å", "trapped_pairs": [{"what": "a pair of electrons", "mainly_on": [{"atom": "Zr101", "share": 0.24, "from_the_added_atom_angstrom": 5.0, "bonds": "O at 2.08, O at 2.08, O at 2.12, O at 2.19, O at 2.21, O at 2.28 Å"}, {"atom": "Zr81", "share": 0.23, "from_the_added_atom_angstrom": 6.7, "bonds": "O at 2.04, O at 2.08, O at 2.13, O at 2.20, O at 2.24, O at 2.33 Å"}, {"atom": "Zr95", "share": 0.13, "from_the_added_atom_angstrom": 6.1, "bonds": "O at 2.06, O at 2.06, O at 2.09, O at 2.17, O at 2.17, O at 2.31, O at 2.54 Å"}]}], "unpaired_electrons_tried_in_either_method": [0], "starts": {"HSE06": 2, "r²SCAN": 18}, "largest_force_ev_per_angstrom": 0.03, "relaxed_positions_of_atoms_that_moved_over_0.15_angstrom": {"O5": [4.32, 3.54, 3.44], "O7": [7.99, 9.32, 9.64], "O13": [4.14, 9.26, 11.42], "O26": [-0.13, 10.18, 6.9], "O31": [2.97, 2.39, 8.34], "O32": [1.82, 2.52, 4.24], "O58": [6.28, 1.04, 6.63], "O71": [5.77, 2.01, 8.94], "Zr74": [5.45, 7.83, 4.23], "Zr80": [9.79, 8.96, 8.17], "Zr81": [4.71, 10.66, 6.48], "Zr101": [3.92, 0.7, 9.19], "Zr105": [1.03, 0.31, 8.18], "Zr106": [6.25, 3.9, 3.27], "Ag109": [3.58, 4.11, 1.34]}}]}